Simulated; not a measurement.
{"formula": "PbGe3S4", "space_group": "Pm", "property": "relaxed structure and formation energy", "method": {"name": "r²SCAN+rVV10", "program": "dft", "known_error": "On layered crystals in our tests, it missed measured formation enthalpies by 0.08 eV per atom and volumes by 1.9% on average. Its competing phases and elements may have used any of our builds. Put on one zero, their energies agreed within 0.13 meV per atom in nine of ten, but about one magnetic run in fifty ended in another state."}, "notes": ["A learned potential took the relaxation's first steps, and DFT finished it. No distortion of lower symmetry was looked for, except any that an order of spins or orbitals brings, so the crystal may be unstable against one.", "The values with spin–orbit coupling rest on a further run, with no atom moved. All the others leave it out. In our tests on four compounds of Pb, formation energies lay 0.12 eV per atom below measured enthalpies on average without the coupling, and 0.03 below with it.", "The hull is built from a list of measured and predicted phases of these elements, in the same method. Most of those were relaxed by a learned potential and then loosely by DFT, which in a few left the potential's cell as it was.", "Without spin–orbit coupling, which lowers free atoms of Tl, Pb, Bi and Po, the cohesive energy is too high.", "A label such as Ge1 counts that element's sites, in the structure's order.", "The formation energy is relative to fcc Pb, diamond Ge and orthorhombic S₈.", "Our list of phases has no other structure of this formula, so none was compared.", "Without spin–orbit coupling, the gap in r²SCAN+rVV10 of a compound of Pb, Bi or Po can be far wider than the real one, as it is in PbTe and Bi₂Te₃.", "With spin–orbit coupling a gap in r²SCAN+rVV10 is usually too narrow, so it needn't be nearer the real one than the gap without."], "structure": {"cell": {"a": 4.401, "b": 3.731, "c": 10.764, "beta": 90.17}, "sites": [["Pb", "1a", 0, 0, 0], ["Ge", "1a", 0.2403, 0, 0.5006], ["Ge", "1b", 0.5288, 0.5, 0.7297], ["Ge", "1b", 0.749, 0.5, 0.2502], ["S", "1a", 0.3978, 0, 0.2727], ["S", "1a", 0.8875, 0, 0.7442], ["S", "1b", 0.4408, 0.5, 0.9492], ["S", "1b", 0.8881, 0.5, 0.4629]], "relaxed_in": "r²SCAN+rVV10", "before_relaxation": {"source": "a calculated one, made by putting other elements into a structure from the Materials Project or the Crystallography Open Database and relaxing it with the learned potential PET-OMat", "space_group": "Pm", "cell": {"a": 4.426, "b": 3.791, "c": 11.08, "beta": 90.03}, "sites": [["Pb", "1a", 0, 0, 0], ["Ge", "1a", 0.2519, 0, 0.5023], ["Ge", "1b", 0.5314, 0.5, 0.7375], ["Ge", "1b", 0.7576, 0.5, 0.2609], ["S", "1a", 0.4007, 0, 0.2812], ["S", "1a", 0.8932, 0, 0.7506], ["S", "1b", 0.4455, 0.5, 0.9538], ["S", "1b", 0.8929, 0.5, 0.4706]]}}, "values": {"formation_energy_eV_per_atom": -0.36, "energy_above_hull_meV_per_atom": 55, "cohesive_energy_eV_per_atom": 3.81, "band_gap_eV": 1.1, "gap_is_direct": false, "least_direct_gap_eV": 1.48, "density_g_per_cm3": 5.2, "volume_Å3_per_atom": 22.09, "magnetic_order": "none", "formation_energy_with_spin_orbit_eV_per_atom": -0.332, "band_gap_with_spin_orbit_eV": 0.81, "least_direct_gap_with_spin_orbit_eV": 1.42, "dimensions_of_bonding": 2, "is_polar": true, "nearest_neighbours_Å": {"Ge–S": 2.37, "Pb–S": 2.75}, "neighbours": {"Pb": "6 S (3 at 2.75 to 2.80 and 3 at 3.13 to 3.41 Å) and 2 Ge at 3.46 Å [1 more S at 3.96 Å]", "Ge1": "4 S (2 at 2.46, 1 at 2.55 and 1 at 3.05 Å) [GeS₄, all to one side, with angles of 80, 91, 99 and 165°; 2 more S at 3.43 Å]", "Ge2": "3 S (1 at 2.39 and 2 at 2.45 Å) [GeS₃ trigonal pyramid]", "Ge3": "3 S (1 at 2.37 and 2 at 2.43 Å) and 2 Pb at 3.46 Å [GeS₃, with angles of 94 and 100°]", "S1": "3 Ge (2 at 2.43 and 1 at 2.55 Å)", "S2": "3 Ge (2 at 2.45 and 1 at 3.05 Å, the nearest two 99° apart) and 1 Pb at 2.80 Å", "S3": "1 Ge at 2.39 Å and 4 Pb (2 at 2.75 and 2 at 3.13 Å)", "S4": "3 Ge (1 at 2.37 and 2 at 2.46 Å)"}, "shortest_distances_of_other_pairs_Å": {"Ge–Ge": 3.34, "Pb–Pb": 3.73}, "lowest_mixture_of_other_formulas": [{"formula": "PbGeS3", "space_group": "P2_1/c", "share_of_atoms": 0.625, "formation_energy_eV_per_atom": -0.545, "structure_is_from": "the Materials Project"}, {"formula": "GeS2", "space_group": "I-42d", "share_of_atoms": 0.188, "formation_energy_eV_per_atom": -0.399, "structure_is_from": "the Materials Project"}, {"formula": "Ge", "share_of_atoms": 0.188}], "energy_above_that_mixture_meV_per_atom": 55}, "notes_on_the_results": {"notes": ["Through its 6 S, Pb shares edges with 4 Pb and 2 Ge, and corners with 4 Pb (Pb–S–Pb 157°) and 6 Ge. Through its 4 S, Ge1 shares corners with 2 Pb and 8 Ge (Ge–S–Ge 99 to 109°). Through its 3 S, Ge2 shares edges with 2 Pb, and corners with 2 Pb and 4 Ge (Ge–S–Ge 99 to 106°). Through its 3 S, Ge3 shares corners with 2 Pb and 6 Ge (Ge–S–Ge 100 to 109°).", "The strongest bonds, judged by their lengths, form layers, and the shortest contact between those is Ge–S at 3.05 Å.", "No moments survive from a start with parallel spins.", "The band gap is indirect, from the zone-boundary point k = (0.5, 0, 0) to the zone-boundary point k = (0, 0.5, 0). The least direct gap lies at a point near k = (0.46, 0, 0.17). Here k is in the reciprocal axes of the conventional cell."]}, "run_times": {"relaxation_and_ground_state": ["The learned potential PET-MAD, first guess at the structure, which DFT may not use (8 atoms): 13 s on 4 vCPUs (Intel Xeon).", "r²SCAN+rVV10 single point, 2 runs (8 atoms): 4 s (40 k-points) and 17 s (50 k-points, spin-polarised) on 4 vCPUs.", "r²SCAN+rVV10 relaxation, 2 runs (8 atoms): 21 s (210 k-points, 5 steps) and 28 s (50 k-points, 11 steps) on 4 vCPUs (Intel Xeon 6975P-C).", "r²SCAN+rVV10 single point with band energies, 4 runs (8 atoms, 60 k-points): from 6 s (bands at 10 k-points) to 17 s (bands at 50 k-points) on 4 vCPUs, summing to 45 s.", "r²SCAN+rVV10+SOC single point with band energies (8 atoms, 40 k-points, bands at 14 k-points): 11 s on 4 vCPUs (AMD EPYC 9R45).", "r²SCAN+rVV10+SOC single point with band energies (8 atoms, 40 k-points, with a search for the band edges over many further k-points): 5 s on 16 vCPUs (AMD EPYC).", "Together these used 11 vCPU-minutes."]}}